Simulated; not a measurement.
{"formula": "Cd2OS", "space_group": "Cmc2_1", "property": "lattice thermal conductivity", "of": {"temperature_K": 300}, "method": {"name": "the phonons' Boltzmann equation with three-phonon, four-phonon and isotope scattering, and wave-like tunnelling between branches, on forces from r²SCAN", "program": "The DFT code, phono3py 4.13 and FourPhonon 1.3, with our own scripts for the force constants", "known_error": "In our test of r²SCAN near 300 K on 44 crystals that are bonded in three dimensions, it lay typically 13% above single crystals' measured values and 50% above polycrystals', and one in ten was off by a factor of 2."}, "notes": ["The crystal is taken as perfectly ordered, and any mixing of its elements on one kind of site, as in a solid solution, would usually lower the conductivity, and greatly if their masses differ widely.", "The conductivity is a mean over directions, for the perfect lattice as it is at 0 K, whether or not that survives to this temperature.", "The force constants were fitted to the forces in 178 randomly displaced supercells, with Born charges found by perturbation theory with r²SCAN.", "The strongest bonds set the cubic forces' share, which says little of a loosely held atom.", "The carriers' medians are weighted by the heat that each mode carries, and that of the free path needn't be the product of the other two. These medians follow whichever modes still carry the heat, so more scattering can raise them.", "Branches are counted from the lowest at each wavevector.", "The phonons' mesh has 1,350 wavevectors, and a listed mode's share of the heat is that of all its equivalent wavevectors together. The modes nearest Γ also stand for the longer waves that the mesh misses, so their shares, and those of the lowest frequencies, depend on the mesh.", "Tunnelling between branches is in the conductivity, and is left out of the shares of the heat and of the medians.", "An element's sites are numbered in the order in which the structure lists them.", "Wavevectors q are in the reciprocal axes of the conventional cell. After ≡ comes the shortest equivalent one.", "The remaining notes are on the crystal's structure and ground state.", "The gap of an oxide of Zn, Cd, In or tetravalent Sn in r²SCAN is often half the real one."], "caution": "The crystal's structure or ground state is in some doubt; see the notes after the results.", "values": {"conductivity_W_per_m_K": 3.1, "conductivity_by_axis_W_per_m_K": {"a": 3.6, "b": 2.5, "c": 3.2}, "isotopically_pure_conductivity_W_per_m_K": 3.1, "conductivity_in_100_nm_grains_W_per_m_K": 2.2, "conductivity_by_axis_within_one_100_nm_grain_W_per_m_K": {"a": 3.0, "b": 1.7, "c": 2.1}, "frequency_below_which_heat_is_carried_in_100_nm_grains_cm-1": {"50%": 53, "90%": 220}, "percent_of_heat_by_the_lowest_three_branches_in_100_nm_grains": 52, "lattice_thermal_diffusivity_mm2_per_s": 1.6, "isochoric_heat_capacity_MJ_per_m3_K": 1.96, "heat_carriers": {"median_free_path_nm": 18, "median_speed_km_per_s": 1.8, "median_lifetime_ps": 9.3, "percent_of_heat_capacity_that_carries_half_the_heat": 1.6}, "frequency_below_which_heat_is_carried_cm-1": {"50%": 41, "90%": 132}, "percent_of_heat_by_frequency_cm-1": {"0 to 50": 58, "50 to 100": 29, "100 to 150": 4, "150 to 200": 1, "200 to 250": 2, "250 to 300": 1, "over 300": 5}, "percent_of_heat_by_branch": {"1": 16, "2": 32, "3": 15, "4": 7, "5": 4, "6": 4, "7 to 24": 22}, "modes_that_carry_the_most_heat": [{"branch": 3, "at": "q = (0, 0, 1/9)", "equivalent_wavevectors": 2, "frequency_cm-1": 26, "speed_km_per_s": 4.2, "lifetime_ps": 61, "percent_of_heat": 3.1}, {"branch": 2, "at": "q = (0, 1/5, 1/9)", "equivalent_wavevectors": 4, "frequency_cm-1": 14, "speed_km_per_s": 2.5, "lifetime_ps": 88, "percent_of_heat": 2.5}, {"branch": 2, "at": "q = (1/15, 0, 0)", "equivalent_wavevectors": 2, "frequency_cm-1": 12, "speed_km_per_s": 1.9, "lifetime_ps": 230, "percent_of_heat": 2.4}, {"branch": 2, "at": "q = (1/15, 1/5, 1/9)", "equivalent_wavevectors": 8, "frequency_cm-1": 21, "speed_km_per_s": 2.1, "lifetime_ps": 67, "percent_of_heat": 2.3}, {"branch": 3, "at": "q = (0, 1/5, 0)", "equivalent_wavevectors": 2, "frequency_cm-1": 23, "speed_km_per_s": 4.5, "lifetime_ps": 55, "percent_of_heat": 2.3}, {"branch": 2, "at": "q = (0, 0, 1/9)", "equivalent_wavevectors": 2, "frequency_cm-1": 11, "speed_km_per_s": 1.7, "lifetime_ps": 250, "percent_of_heat": 2.1}, {"branch": 2, "at": "q = (1/15, 1/5, 0)", "equivalent_wavevectors": 4, "frequency_cm-1": 17, "speed_km_per_s": 2.3, "lifetime_ps": 82, "percent_of_heat": 2.0}, {"branch": 2, "at": "q = (1/15, 0, 1/9)", "equivalent_wavevectors": 4, "frequency_cm-1": 16, "speed_km_per_s": 2.6, "lifetime_ps": 58, "percent_of_heat": 1.8}], "heat_capacity_weighted_anharmonic_linewidth_percent_of_frequency": 3.4, "cubic_forces_at_classical_thermal_displacements_percent_of_harmonic": 24, "four_phonon_percent_of_heat_carrying_phonons_scattering": 14, "tunnelling_percent_of_conductivity": 5}, "structure": {"cell": {"a": 3.66, "b": 13.643, "c": 6.087}, "sites": [["Cd", "4a", 0, 0.0644, 0], ["Cd", "4a", 0, 0.3306, 0.0594], ["O", "4a", 0, 0.0795, 0.6419], ["S", "4a", 0, 0.3188, 0.6351]], "relaxed_in": "r²SCAN", "starting_structure": "a calculated one from the Open Quantum Materials Database"}, "ground_state": {"method": "r²SCAN", "program": "dft", "energy_above_hull_meV_per_atom": 94, "magnetic_order": "none"}, "notes_on_the_results": {"notes": ["The conductivity would be 18% higher without four-phonon scattering, and 2% lower in the relaxation-time approximation.", "Our own correction for the longest sound waves, which phono3py's mesh samples poorly, gives 10% of the conductivity.", "The grains' walls are taken to scatter every phonon. The conductivity in grains includes 0.15 W/(m K) of tunnelling, which was calculated again with the walls' scattering added to the modes' widths. The values by axis within one grain include tunnelling.", "Tunnelling isn't calculated again for the mean values without four-phonon scattering and with one isotope of each element, but is held at 0.15 W/(m K).", "By the fitted force constants, the lowest optical mode at Γ is 46 cm⁻¹, moving the atoms mostly along b, with 90% of its kinetic energy on Cd (51% on Cd2 and 39% on Cd1); and the lowest mode of the waves that double the cell, at the zone-boundary point q = (1, 0, 0) ≡ (0, 1, 0), is 28 cm⁻¹, moving the atoms mostly along a, with 79% of its kinetic energy on Cd (43% on Cd2 and 36% on Cd1), 10% on O and 10% on S. Under 40 cm⁻¹ the fit can be off by tens of cm⁻¹, and can hide a weak instability. A mode can be low because its atoms are heavy, so these shares needn't show which atom is held most loosely.", "A separate calculation of its harmonic spectrum, by frozen waves, found no imaginary mode at its own wavevectors.", "The remaining notes are on the crystal's structure and ground state.", "Another structure of this formula, one from Alexandria in space group I-42d, lies 22 meV per atom below the crystal."]}, "run_times": {"this_property": ["Drawing of randomly displaced supercells: 1 s on 4 vCPUs (Intel Xeon).", "r²SCAN single point, 182 runs: from 9 s (24 atoms, 36 k-points) to 50 s (40 atoms, 4×4×4 k-mesh) on 16 vCPUs (AMD EPYC), summing to 61 min.", "r²SCAN DFPT permittivity and Born charges with their ground state (8 atoms, 240 k-points, further k-points of its own for the field's response): 61 s on 16 vCPUs (AMD EPYC).", "phono3py and FourPhonon, phonon Boltzmann transport with three-phonon scattering and randomly sampled four-phonon processes, after a fit of force constants to given forces (8 atoms, 1,350 three-phonon q-points): 8.2 min on 16 vCPUs (Intel Xeon).", "Together these used 19 vCPU-hours."]}}